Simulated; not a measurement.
{"formula": "Cs2Ac2ZrSe6", "space_group": "C2/m", "property": "point defect", "of": {"defect": "Al on Zr's site"}, "method": {"name": "HSE06 supercell at one k-point, with the atoms held where r²SCAN+rVV10 left them after a search in PBEsol, and corrected for its size", "program": "VASP 6.6.1, with our DFT code for the band gap and the permittivities, and pydefect 0.10.1 for the correction", "known_error": "Only two deep acceptors' levels were checked, which were 0.06 and 0.13 eV deeper than measured; it binds localised holes less deeply than our study in r²SCAN, by up to 2 eV in the widest gaps."}, "notes": ["Charges from +3 to −1 were calculated, in a supercell of 55 atoms whose images lie 12.9 Å apart. There, at one mean-value k-point, away from Γ, VASP relaxed 22 defect structures with PBEsol, and then, with r²SCAN+rVV10, the best at each charge that the defect held. A relaxation stops, often at its first step in the second functional, once it is predicted to gain under 4 meV more in the first or 8 meV in the second, and that gain is counted. One that runs out of steps may have up to 50 meV left. The size correction (after Kumagai and Oba) uses a static permittivity of 6.8 to 16.9 by axis.", "The remaining notes are on the crystal's structure and ground state.", "The gap in r²SCAN+rVV10 is typically 20 to 30% too narrow, by our tests.", "With spin–orbit coupling a gap in r²SCAN+rVV10 is usually too narrow, so it needn't be nearer the real one than the gap without."], "caution": "Some of these results are doubtful; see the notes after them.", "structure": {"cell": {"a": 7.598, "b": 12.943, "c": 8.81, "beta": 107.26}, "sites": [["Cs", "4g", 0, 0.174, 0], ["Ac", "4h", 0, 0.334, 0.5], ["Zr", "2c", 0, 0, 0.5], ["Se", "4i", 0.2288, 0, 0.3124], ["Se", "8j", 0.2149, 0.149, 0.6884]], "relaxed_in": "r²SCAN+rVV10", "starting_structure": "a calculated one from the Alexandria database"}, "values": {"stable_charges": null, "transition_levels": null}, "ground_state": {"method": "r²SCAN+rVV10", "program": "our DFT code", "energy_above_hull_meV_per_atom": 68, "magnetic_order": "none"}, "notes_on_the_results": {"notes": ["VASP then ran HSE06 on six of the defect's structures and on the perfect cell, with the atoms held. Those are the states that were stable in r²SCAN or might become so, and the hybrid hasn't tested any other charge. The valence-band top is the perfect cell's highest level, moved by r²SCAN's step from its k-point to the true top, and the gap of 2.7 eV is HSE06's by our DFT code. These values leave out spin–orbit coupling, which narrows the ground state's gap by 0.14 eV.", "Its levels in HSE06 aren't settled, since not every run finished soundly.", "Counting from the valence-band top, the study from r²SCAN+rVV10's energies, in the same gap, has (+3/+2) at 0.28 eV; (+2/+1) at 0.49 eV; (+1/0) unsettled at 0.57 eV; (0/−1) at 1.11 eV. That study's energy at a charge of 0 isn't plain r²SCAN's, whose self-interaction tends to spread a carrier. The trapped hole's energy is taken from its orbital, as calculated in the same structure without that carrier.", "These further numbers aren't settled. By HSE06's own states, at +3, +2, +1, 0 and −1, (+3/+2) lies 0.46 eV above the valence-band top, (+2/+1) lies 0.55 eV above the valence-band top, the metastable (0/−1) lies 0.78 eV above the valence-band top and (+1/−1) lies 0.93 eV above the valence-band top."]}, "run_times": {"this_property": ["Our DFT code, r²SCAN single point, 2 runs (11 atoms): 26 s (3×3×3 k-mesh) and 26 s (100 k-points) on 4 vCPUs.", "Our DFT code, r²SCAN single point with band energies (11 atoms, 3×3×3 k-mesh, bands at 77 k-points): 9 s on 16 vCPUs (AMD EPYC).", "Our DFT code, r²SCAN single point with band energies, 2 runs (11 atoms): 16 s (3×3×3 k-mesh, bands at 10 k-points) and 47 s (48 k-points, bands at 4 k-points) on 4 vCPUs.", "Our DFT code, HSE06 single point with band energies (11 atoms, 3×3×3 k-mesh, bands at 3 k-points): 99 s on 32 vCPUs (AMD EPYC).", "Our DFT code, r²SCAN DFPT Γ-point phonons, permittivity and Born charges with their ground state (11 atoms, 45 k-points, 144-point k-mesh for the field's response in a reduced basis): 19 min on 16 vCPUs (Intel Xeon).", "pydefect, finite-size charge corrections, 33 runs: 2 to 4 s each on 4 vCPUs, summing to 82 s.", "Its runs, timed or not, include those on the perfect crystal, and the semilocal search for the defect's structures."]}}